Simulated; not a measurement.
{"formula": "Y2PtAs2", "space_group": "P6_3mc", "property": "optical response and colour of a metal", "method": {"name": "r²SCAN", "program": "dft", "known_error": "In our tests on 21 metals, its reflectance near 633 nm missed the measured one by 4 percentage points in the median, but by 19 to 28 in copper, TiN and AuAl₂, and in an earlier test by 38 in VN."}, "notes": ["The spectrum is that of independent particles, without local fields or spin–orbit coupling. The free electrons' damping isn't calculated, but taken as 0.1 eV. The transitions between bands are smeared by 0.1 eV, and their lifetimes, which would smooth peaks and dips, are left out.", "A reflectance is a flat surface's at normal incidence, and the colour is that of its mirror reflection in daylight. They and ε are means over polarisations. The film is free-standing and has that mean ε, and the sunlight is AM1.5G. The sphere is far smaller than the wavelength, and a value for a range is a mean over photon energy. The dip is the lowest clear local minimum from 390 to 750 nm, and its place is only rough.", "The lowest plasmon is taken as the first energy at which ε₁ rises through zero with an ε₂ under 2, or under 5 if that zero is sharp. The strongest peak of energy loss can lie far higher. Over 8 eV ε₁ often grazes zero, so the plasmon can be many eV wide, and another zero could have counted. Its energy hasn't been tested against measurement."], "values": {"unscreened_plasma_energy_of_free_electrons_eV": 1.88, "polarisation_of_plasmon_and_onset": "none, as they are those of the mean ε", "lowest_plasmon_eV": 16.37, "interband_onset_eV": null, "reflectance_percent": {"450 nm": 40, "550 nm": 37, "633 nm": 47, "650 nm": 47}, "permittivity_at_633_nm": {"ε1": 5.2, "ε2": 14}, "dip_in_reflectance": {"wavelength_nm": 530, "reflectance_percent": 37}, "interband_ε2": {"0.5 eV": 12, "0.75 eV": 3.4, "1 eV": 8.6, "1.25 eV": 16, "1.5 eV": 21, "2 eV": 14, "3 eV": 12, "5 eV": 9.5}, "colour_CIELAB": {"L*": 69, "a*": 8, "b*": 0, "C*": 8}, "sunlight_absorbed_by_an_opaque_piece_percent": 57, "daylight_through_a_10_nm_film_percent": 38, "width_of_hyperbolic_range_eV": 0.0, "absorption_of_a_small_sphere_in_water_um2_per_um3": {"400 to 700 nm": 14, "700 to 1350 nm": 3.5}, "mean_interband_ε2_from_800_to_2500_nm": 11}, "structure": {"cell": {"a": 4.238, "c": 14.278}, "sites": [["Y", "2b", "1/3", "2/3", 0], ["Y", "2b", "1/3", "2/3", 0.2686], ["Pt", "2a", 0, 0, 0.1251], ["As", "2a", 0, 0, 0.385], ["As", "2b", "1/3", "2/3", 0.6422]], "relaxed_in": "r²SCAN", "starting_structure": "a calculated one, made by putting other elements into a structure from the Materials Project or the Crystallography Open Database and relaxing it with the learned potential PET-OMat"}, "ground_state": {"method": "r²SCAN", "program": "dft", "energy_above_hull_meV_per_atom": 32, "magnetic_order": "none"}, "notes_on_the_results": {"notes": ["The mean ε₁ first rises through zero at 0.37 eV, but with an ε₂ of 20 that is too damped to count as a plasmon. The lowest zero that is sharp, or has little loss, is the plasmon at 16.37 eV.", "Up to 8 eV, the mean ε₂ of the transitions between bands has local peaks of 21 at 1.5 eV, 14 at 2.8 eV and 11 at 3.9 eV. It is already over 1 at 0.3 eV, the lowest energy that is looked at, so no onset is given. A clear window, in which it stays under 1 just above the plasmon, is looked for only where the plasmon lies under 5 eV.", "At 633 nm, by axis, ε is 10 + 14i across c and −4.9 + 15i along c. Depending on the polarisation, it reflects 42% across c and 57% along c, a contrast of 14 points by the unrounded values.", "Between 0.5 and 5 eV, a small sphere of it in water absorbs with its most prominent peak at 3.20 eV, where its cross-section for each volume is 25 μm² per μm³ and ε is 2.1 + 6.6i for the polarisation that absorbs most. By 5 eV that cross-section has risen further, to 43. The sphere's plasmon needs ε₁ near −3.5 and a small ε₂.", "From 5.53 eV to 6.10 eV, ε₁ is negative for one polarisation and positive for another, and that is the widest of several such stretches. But to count as hyperbolic it has to be larger in size than ε₂ in both, and no such range is 0.05 eV wide. Within that stretch it comes nearest at 5.88 eV, where ε is −1.1 + 7.8i across c and 0.96 + 6.7i along c."]}, "run_times": {"this_property": ["r²SCAN single point with independent-particle optics (10 atoms, 300 k-points, 164 bands, k·p interpolation between the k-points): 1.9 min on 4 vCPUs (AMD EPYC)."]}}